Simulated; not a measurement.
{"formula": "AgGa2VO6", "space_group": "C2/c", "property": "Bader charges", "method": {"name": "r²SCAN, with Bader's analysis of the density", "program": "our DFT code", "known_error": "In our tests on over 100 crystals, our DFT code's and VASP's mean charges of an element differed by 0.01 e in the median, and by about 0.3 e at most, in perchlorates, where our DFT code's match a calculation with all the electrons."}, "notes": ["Sites are numbered by element in the order of the structure's list, and are given only where an element's atoms differ by 0.05 e or more.", "A Bader charge is not an oxidation state: in a salt it's usually smaller, and in an alloy it also counts how the atoms share the space.", "Our own script averages the atoms' charges, and gives any maximum of the density on a bond between two like atoms of a non-metal or metalloid to those atoms.", "The remaining notes are on the crystal's structure and ground state.", "r²SCAN puts Cu's and Ag's filled d levels too high, so such a compound's gap is typically 0.8 to 1.5 eV too narrow, and can close."], "structure": {"cell": {"a": 9.098, "b": 11.604, "c": 5.707, "beta": 115.38}, "sites": [["Ag", "4e", 0, 0.0909, 0.25], ["Ga", "8f", 0.1312, 0.4245, 0.1664], ["V", "4e", 0, 0.8058, 0.25], ["O", "8f", 0.0954, 0.2755, 0.018], ["O", "8f", 0.1213, 0.4427, 0.4814], ["O", "8f", 0.1342, 0.1032, 0.6952]], "relaxed_in": "r²SCAN", "starting_structure": "a calculated one from the Alexandria database"}, "values": {"mean_charges_e": {"Ag": 0.72, "Ga": 2.0, "V": 2.29, "O": -1.17}, "charges_of_unlike_sites_e": {"O1": -1.07, "O2": -1.31, "O3": -1.12}, "mean_basin_volumes_Å3": {"Ag": 20.4, "Ga": 8.1, "V": 7.5, "O": 15.2}}, "ground_state": {"method": "r²SCAN", "program": "our DFT code", "energy_above_hull_meV_per_atom": 74, "magnetic_order": "none"}, "run_times": {"this_property": ["Our DFT code, r²SCAN single point with Bader charges (20 atoms, 168 k-points): 16 s on 16 vCPUs (AMD EPYC)."]}}